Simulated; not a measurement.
{"formula": "Mg2Pd3Zn3", "space_group": "Pmmm", "property": "electric field gradients and quadrupole couplings", "method": {"name": "r²SCAN", "program": "our DFT code", "known_error": "In our tests on 74 crystals, 83 quadrupole couplings of various elements lay typically 10% from the measured ones, and within 25% four times in five, though small ones can be far off."}, "notes": ["The gradients are for atoms at rest. Vzz is the tensor's principal value of largest size. A coupling is the size of eQVzz/h, for the isotope's tabulated quadrupole moment Q (Stone, IAEA, INDC(NDS)-0833, 2021). A site's number counts its element's sites in the structure's order."], "caution": "Some of these results are doubtful; see the notes after them.", "structure": {"cell": {"a": 4.123, "b": 4.184, "c": 6.903}, "sites": [["Mg", "2q", 0, 0, 0.243], ["Pd", "1b", 0.5, 0, 0], ["Pd", "1d", 0.5, 0, 0.5], ["Pd", "1e", 0, 0.5, 0], ["Zn", "1g", 0, 0.5, 0.5], ["Zn", "2t", 0.5, 0.5, 0.2444]], "relaxed_in": "r²SCAN", "starting_structure": "a calculated one from the Alexandria database"}, "values": {"sites": {"Mg": {"Vzz_1e21_V_per_m2": 0.55, "asymmetry": 0.73, "isotope": "25Mg", "quadrupole_coupling_size_MHz": 2.64, "highest_NQR_line_MHz": 0.73}, "Pd1": {"Vzz_1e21_V_per_m2": 5.07, "asymmetry": 0.61, "isotope": "105Pd", "quadrupole_coupling_size_MHz": 80.8, "highest_NQR_line_MHz": 22.8}, "Pd2": {"Vzz_1e21_V_per_m2": -2.09, "asymmetry": 0.82, "isotope": "105Pd", "quadrupole_coupling_size_MHz": 33.3, "highest_NQR_line_MHz": 9.07}, "Pd3": {"Vzz_1e21_V_per_m2": 5.31, "asymmetry": 0.53, "isotope": "105Pd", "quadrupole_coupling_size_MHz": 84.7, "highest_NQR_line_MHz": 24.2}, "Zn1": {"Vzz_1e21_V_per_m2": 2.62, "asymmetry": 0.05, "Vzz_axis": "along c", "isotope": "67Zn", "quadrupole_coupling_size_MHz": 7.73, "highest_NQR_line_MHz": 2.32}, "Zn2": {"Vzz_1e21_V_per_m2": -1.06, "asymmetry": 0.72, "Vzz_axis": "along b", "isotope": "67Zn", "quadrupole_coupling_size_MHz": 3.13, "highest_NQR_line_MHz": 0.868}}}, "ground_state": {"method": "r²SCAN", "program": "our DFT code", "energy_above_hull_meV_per_atom": 55, "magnetic_order": "none"}, "notes_on_the_results": {"notes": ["The gradient at Pd1, Pd2 and Pd3 is what is left of large parts that cancel. In our repeats of gradients over 0.3 × 10²¹ V/m² that passed our other checks, our DFT code's and VASP's sizes differed by over a quarter at 3 of 36 sites of Pd and 12 of 55 of Pt.", "At Mg, Pd1, Pd2 and Pd3, a coarser mesh of k-points may change the gradient by up to a quarter, or by 0.04 × 10²¹ V/m² where it is small.", "Where the asymmetry is near 1, Vzz's sign and axis say little."]}, "run_times": {"this_property": ["Our DFT code, r²SCAN single point with electric field gradients, 2 runs (8 atoms): 19 s (1,536 k-points) and 20 s (3,360 k-points) on 16 vCPUs (AMD EPYC)."]}}